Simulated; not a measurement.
{"series": "on several surfaces: first Zr(NMe₂)₄ binds at X–H and loses NMe₂ as HNMe₂; and in this step N₂H₄ replaces the grafted group's NMe₂ with NHNH₂, releasing HNMe₂", "what_changes": "the surface", "about": "These values are gathered from the members' own records, and the series may have further members that aren't given here. A pair of members is compared in the methods that have both. The methods disagree on it if two put it in opposite orders, each by more than any stated margin, and it's otherwise too close to tell if one is within that margin. Signs are counted likewise. A percentage is null where the mean size is within the margin. Agreement between methods doesn't show that they're right.", "quantities": [{"quantity": "the barrier from the lowest earlier minimum on the surface to the saddle, in eV", "methods_and_checks": ["Plane-wave PAW DFT on slabs in VASP 6.6.1, with no zero-point terms. A learned potential proposed the structures, r²SCAN+rVV10 converged them, and any other method is a single point on those. This sort of step missed our check against measurements. Against 4 measured apparent activation energies, of silanes with silica's OH and of water with Al–CH₃, with zero-point terms added, r²SCAN+rVV10 was off by 0.27 eV on average (31% of their mean size), and too low in 2. On the same structures the error was 0.26 eV (30%) in HSE06-D3(BJ), 0.28 eV (33%) in rev-vdW-DF2, 0.48 eV (56%) in RPBE. Of 5 differences over 0.3 eV between those cases, r²SCAN+rVV10 had the right sign in 3, and was off by 0.45 eV (55%) on average. One reference was measured in supercritical CO₂, and one is our slope through two measured rates. No barrier of a metal precursor, or on a nitride, was checked. As a rough test of energies, one molecule's ligand exchanges in r²SCAN+rVV10 released this share of a whole cycle's measured heat, which includes the film's condensation: 72% for Al₂O₃. These checks, and any counts of repeated searches, are from calculations in our DFT code, another code. On our DFT code's structures for 81 cases, VASP's barriers and energies differed from that code's by a mean 0.016 eV in r²SCAN+rVV10 (1.4% of their mean size), by 0.009 eV or less in HSE06-D3(BJ) and RPBE (under 1%), and by 0.031 eV in rev-vdW-DF2 (3%). In the 38 quickest of 64 cases that were repeated whole, r²SCAN+rVV10's values differed by a median 0.013 eV (1%). But three of those searches ended with another path or site, and had values up to fourfold, or 1.5 eV, apart. RPBE has no dispersion term, so can put a state that dispersion binds, as it does a large adsorbed molecule, far too high. The methods' agreement is therefore also counted without it. A value “on a cluster” is a hybrid's on the slab, corrected to the named method on a cluster that is cut from it, and so isn't independent of that hybrid's."], "members": [{"member": "α-cristobalite SiO₂(101) with 4.9 single silanols per nm²", "note": "Its own record lists a doubt. It counts from a metastable form of the surface, which other members may not.", "r²SCAN+rVV10": 0.69, "HSE06-D3(BJ)": 0.73, "rev-vdW-DF2": 0.67, "RPBE": 0.67, "ωB97M-V on a cluster": 0.9}, {"member": "β-Si₃N₄(0001) with 6.0 NH₂ and 6.0 NH per nm²", "r²SCAN+rVV10": 1.02, "HSE06-D3(BJ)": 1.14, "rev-vdW-DF2": 1.0, "RPBE": 1.34, "ωB97M-V on a cluster": 1.21}], "agreement": {"margin": 0.03, "all methods but RPBE and ωB97M-V on a cluster": {"on_each_member's_sign": {"agree": 2, "disagree": 0}, "on_each_pair's_order": {"agree": 1, "disagree": 0}}, "all methods": {"on_each_member's_sign": {"agree": 2, "disagree": 0}, "on_each_pair's_order": {"agree": 1, "disagree": 0}}, "HSE06-D3(BJ) against r²SCAN+rVV10": {"on_each_member's_sign": {"agree": 2, "disagree": 0}, "on_each_pair's_order": {"agree": 1, "disagree": 0}, "mean_difference": 0.08, "mean_absolute_difference_as_percent_of_the_mean_size": 9.4, "mean_absolute_difference_in_changes_between_members_as_percent_of_their_mean_size": 24.2}, "rev-vdW-DF2 against r²SCAN+rVV10": {"on_each_member's_sign": {"agree": 2, "disagree": 0}, "on_each_pair's_order": {"agree": 1, "disagree": 0}, "mean_difference": -0.02, "mean_absolute_difference_as_percent_of_the_mean_size": 2.3, "mean_absolute_difference_in_changes_between_members_as_percent_of_their_mean_size": 0.0}, "RPBE against r²SCAN+rVV10": {"on_each_member's_sign": {"agree": 2, "disagree": 0}, "on_each_pair's_order": {"agree": 1, "disagree": 0}, "mean_difference": 0.15, "mean_absolute_difference_as_percent_of_the_mean_size": 19.9, "mean_absolute_difference_in_changes_between_members_as_percent_of_their_mean_size": 103.0}, "ωB97M-V on a cluster against r²SCAN+rVV10": {"on_each_member's_sign": {"agree": 2, "disagree": 0}, "on_each_pair's_order": {"agree": 1, "disagree": 0}, "mean_difference": 0.2, "mean_absolute_difference_as_percent_of_the_mean_size": 23.4, "mean_absolute_difference_in_changes_between_members_as_percent_of_their_mean_size": 6.1}}}, {"quantity": "the largest rise on the whole way from the reactants to the products, any desorption included, in eV", "methods_and_checks": ["Plane-wave PAW DFT on slabs in VASP 6.6.1, with no zero-point terms. A learned potential proposed the structures, r²SCAN+rVV10 converged them, and any other method is a single point on those. This sort of step missed our check against measurements. Against 4 measured apparent activation energies, of silanes with silica's OH and of water with Al–CH₃, with zero-point terms added, r²SCAN+rVV10 was off by 0.27 eV on average (31% of their mean size), and too low in 2. On the same structures the error was 0.26 eV (30%) in HSE06-D3(BJ), 0.28 eV (33%) in rev-vdW-DF2, 0.48 eV (56%) in RPBE. Of 5 differences over 0.3 eV between those cases, r²SCAN+rVV10 had the right sign in 3, and was off by 0.45 eV (55%) on average. One reference was measured in supercritical CO₂, and one is our slope through two measured rates. No barrier of a metal precursor, or on a nitride, was checked. As a rough test of energies, one molecule's ligand exchanges in r²SCAN+rVV10 released this share of a whole cycle's measured heat, which includes the film's condensation: 72% for Al₂O₃. These checks, and any counts of repeated searches, are from calculations in our DFT code, another code. On our DFT code's structures for 81 cases, VASP's barriers and energies differed from that code's by a mean 0.016 eV in r²SCAN+rVV10 (1.4% of their mean size), by 0.009 eV or less in HSE06-D3(BJ) and RPBE (under 1%), and by 0.031 eV in rev-vdW-DF2 (3%). In the 38 quickest of 64 cases that were repeated whole, r²SCAN+rVV10's values differed by a median 0.013 eV (1%). But three of those searches ended with another path or site, and had values up to fourfold, or 1.5 eV, apart. RPBE has no dispersion term, so can put a state that dispersion binds, as it does a large adsorbed molecule, far too high. The methods' agreement is therefore also counted without it. A value “on a cluster” is a hybrid's on the slab, corrected to the named method on a cluster that is cut from it, and so isn't independent of that hybrid's."], "members": [{"member": "α-cristobalite SiO₂(101) with 4.9 single silanols per nm²", "note": "Its own record lists a doubt. It counts from a metastable form of the surface, which other members may not.", "r²SCAN+rVV10": 0.69, "HSE06-D3(BJ)": 0.73, "rev-vdW-DF2": 0.67, "RPBE": 0.67, "ωB97M-V on a cluster": 0.9}, {"member": "β-Si₃N₄(0001) with 6.0 NH₂ and 6.0 NH per nm²", "r²SCAN+rVV10": 1.02, "HSE06-D3(BJ)": 1.14, "rev-vdW-DF2": 1.0, "RPBE": 1.34, "ωB97M-V on a cluster": 1.21}], "agreement": {"margin": 0.03, "all methods but RPBE and ωB97M-V on a cluster": {"on_each_member's_sign": {"agree": 2, "disagree": 0}, "on_each_pair's_order": {"agree": 1, "disagree": 0}}, "all methods": {"on_each_member's_sign": {"agree": 2, "disagree": 0}, "on_each_pair's_order": {"agree": 1, "disagree": 0}}, "HSE06-D3(BJ) against r²SCAN+rVV10": {"on_each_member's_sign": {"agree": 2, "disagree": 0}, "on_each_pair's_order": {"agree": 1, "disagree": 0}, "mean_difference": 0.08, "mean_absolute_difference_as_percent_of_the_mean_size": 9.4, "mean_absolute_difference_in_changes_between_members_as_percent_of_their_mean_size": 24.2}, "rev-vdW-DF2 against r²SCAN+rVV10": {"on_each_member's_sign": {"agree": 2, "disagree": 0}, "on_each_pair's_order": {"agree": 1, "disagree": 0}, "mean_difference": -0.02, "mean_absolute_difference_as_percent_of_the_mean_size": 2.3, "mean_absolute_difference_in_changes_between_members_as_percent_of_their_mean_size": 0.0}, "RPBE against r²SCAN+rVV10": {"on_each_member's_sign": {"agree": 2, "disagree": 0}, "on_each_pair's_order": {"agree": 1, "disagree": 0}, "mean_difference": 0.15, "mean_absolute_difference_as_percent_of_the_mean_size": 19.9, "mean_absolute_difference_in_changes_between_members_as_percent_of_their_mean_size": 103.0}, "ωB97M-V on a cluster against r²SCAN+rVV10": {"on_each_member's_sign": {"agree": 2, "disagree": 0}, "on_each_pair's_order": {"agree": 1, "disagree": 0}, "mean_difference": 0.2, "mean_absolute_difference_as_percent_of_the_mean_size": 23.4, "mean_absolute_difference_in_changes_between_members_as_percent_of_their_mean_size": 6.1}}}, {"quantity": "the saddle's energy from the gas, in eV", "methods_and_checks": ["Plane-wave PAW DFT on slabs in VASP 6.6.1, with no zero-point terms. A learned potential proposed the structures, r²SCAN+rVV10 converged them, and any other method is a single point on those. This sort of step missed our check against measurements. Against 4 measured apparent activation energies, of silanes with silica's OH and of water with Al–CH₃, with zero-point terms added, r²SCAN+rVV10 was off by 0.27 eV on average (31% of their mean size), and too low in 2. On the same structures the error was 0.26 eV (30%) in HSE06-D3(BJ), 0.28 eV (33%) in rev-vdW-DF2, 0.48 eV (56%) in RPBE. Of 5 differences over 0.3 eV between those cases, r²SCAN+rVV10 had the right sign in 3, and was off by 0.45 eV (55%) on average. One reference was measured in supercritical CO₂, and one is our slope through two measured rates. No barrier of a metal precursor, or on a nitride, was checked. As a rough test of energies, one molecule's ligand exchanges in r²SCAN+rVV10 released this share of a whole cycle's measured heat, which includes the film's condensation: 72% for Al₂O₃. These checks, and any counts of repeated searches, are from calculations in our DFT code, another code. On our DFT code's structures for 81 cases, VASP's barriers and energies differed from that code's by a mean 0.016 eV in r²SCAN+rVV10 (1.4% of their mean size), by 0.009 eV or less in HSE06-D3(BJ) and RPBE (under 1%), and by 0.031 eV in rev-vdW-DF2 (3%). In the 38 quickest of 64 cases that were repeated whole, r²SCAN+rVV10's values differed by a median 0.013 eV (1%). But three of those searches ended with another path or site, and had values up to fourfold, or 1.5 eV, apart. RPBE has no dispersion term, so can put a state that dispersion binds, as it does a large adsorbed molecule, far too high. The methods' agreement is therefore also counted without it. A value “on a cluster” is a hybrid's on the slab, corrected to the named method on a cluster that is cut from it, and so isn't independent of that hybrid's."], "members": [{"member": "α-cristobalite SiO₂(101) with 4.9 single silanols per nm²", "note": "Its own record lists a doubt. It counts from a metastable form of the surface, which other members may not.", "r²SCAN+rVV10": -0.29, "HSE06-D3(BJ)": -0.1, "rev-vdW-DF2": -0.19, "RPBE": 0.67, "ωB97M-V on a cluster": -0.01}, {"member": "β-Si₃N₄(0001) with 6.0 NH₂ and 6.0 NH per nm²", "r²SCAN+rVV10": 0.1, "HSE06-D3(BJ)": 0.28, "rev-vdW-DF2": 0.18, "RPBE": 1.06, "ωB97M-V on a cluster": 0.35}], "agreement": {"margin": 0.03, "all methods but RPBE and ωB97M-V on a cluster": {"on_each_member's_sign": {"agree": 2, "disagree": 0}, "on_each_pair's_order": {"agree": 1, "disagree": 0}}, "all methods": {"on_each_member's_sign": {"agree": 1, "disagree": 1}, "on_each_pair's_order": {"agree": 1, "disagree": 0}}, "HSE06-D3(BJ) against r²SCAN+rVV10": {"on_each_member's_sign": {"agree": 2, "disagree": 0}, "on_each_pair's_order": {"agree": 1, "disagree": 0}, "mean_difference": 0.185, "mean_absolute_difference_as_percent_of_the_mean_size": 94.9, "mean_absolute_difference_in_changes_between_members_as_percent_of_their_mean_size": 2.6}, "rev-vdW-DF2 against r²SCAN+rVV10": {"on_each_member's_sign": {"agree": 2, "disagree": 0}, "on_each_pair's_order": {"agree": 1, "disagree": 0}, "mean_difference": 0.09, "mean_absolute_difference_as_percent_of_the_mean_size": 46.2, "mean_absolute_difference_in_changes_between_members_as_percent_of_their_mean_size": 5.1}, "RPBE against r²SCAN+rVV10": {"on_each_member's_sign": {"agree": 1, "disagree": 1}, "on_each_pair's_order": {"agree": 1, "disagree": 0}, "mean_difference": 0.96, "mean_absolute_difference_as_percent_of_the_mean_size": 492.3, "mean_absolute_difference_in_changes_between_members_as_percent_of_their_mean_size": 0.0}, "ωB97M-V on a cluster against r²SCAN+rVV10": {"on_each_member's_sign": {"agree": 1, "disagree": 0, "too_close_to_tell": 1}, "on_each_pair's_order": {"agree": 1, "disagree": 0}, "mean_difference": 0.265, "mean_absolute_difference_as_percent_of_the_mean_size": 135.9, "mean_absolute_difference_in_changes_between_members_as_percent_of_their_mean_size": 7.7}}}, {"quantity": "the adsorption energy, in eV", "methods_and_checks": ["Plane-wave PAW DFT on slabs in VASP 6.6.1, with no zero-point terms. A learned potential proposed the structures, r²SCAN+rVV10 converged them, and any other method is a single point on those. This sort of step missed our check against measurements. Against 4 measured apparent activation energies, of silanes with silica's OH and of water with Al–CH₃, with zero-point terms added, r²SCAN+rVV10 was off by 0.27 eV on average (31% of their mean size), and too low in 2. On the same structures the error was 0.26 eV (30%) in HSE06-D3(BJ), 0.28 eV (33%) in rev-vdW-DF2, 0.48 eV (56%) in RPBE. Of 5 differences over 0.3 eV between those cases, r²SCAN+rVV10 had the right sign in 3, and was off by 0.45 eV (55%) on average. One reference was measured in supercritical CO₂, and one is our slope through two measured rates. No barrier of a metal precursor, or on a nitride, was checked. As a rough test of energies, one molecule's ligand exchanges in r²SCAN+rVV10 released this share of a whole cycle's measured heat, which includes the film's condensation: 72% for Al₂O₃. These checks, and any counts of repeated searches, are from calculations in our DFT code, another code. On our DFT code's structures for 81 cases, VASP's barriers and energies differed from that code's by a mean 0.016 eV in r²SCAN+rVV10 (1.4% of their mean size), by 0.009 eV or less in HSE06-D3(BJ) and RPBE (under 1%), and by 0.031 eV in rev-vdW-DF2 (3%). In the 38 quickest of 64 cases that were repeated whole, r²SCAN+rVV10's values differed by a median 0.013 eV (1%). But three of those searches ended with another path or site, and had values up to fourfold, or 1.5 eV, apart. RPBE has no dispersion term, so can put a state that dispersion binds, as it does a large adsorbed molecule, far too high. The methods' agreement is therefore also counted without it. A value “on a cluster” is a hybrid's on the slab, corrected to the named method on a cluster that is cut from it, and so isn't independent of that hybrid's."], "members": [{"member": "α-cristobalite SiO₂(101) with 4.9 single silanols per nm²", "note": "Its own record lists a doubt. It counts from a metastable form of the surface, which other members may not.", "r²SCAN+rVV10": -0.98, "HSE06-D3(BJ)": -0.83, "rev-vdW-DF2": -0.86, "RPBE": 0.01, "ωB97M-V on a cluster": -0.91}, {"member": "β-Si₃N₄(0001) with 6.0 NH₂ and 6.0 NH per nm²", "note": "In its adsorbed state a bond of the surface's own has already changed.", "r²SCAN+rVV10": -0.91, "HSE06-D3(BJ)": -0.86, "rev-vdW-DF2": -0.82, "RPBE": -0.28, "ωB97M-V on a cluster": -0.86}], "agreement": {"margin": 0.03, "all methods but RPBE and ωB97M-V on a cluster": {"on_each_member's_sign": {"agree": 2, "disagree": 0}, "on_each_pair's_order": {"agree": 0, "disagree": 0, "too_close_to_tell": 1}}, "all methods": {"on_each_member's_sign": {"agree": 1, "disagree": 0, "too_close_to_tell": 1}, "on_each_pair's_order": {"agree": 0, "disagree": 1}}, "HSE06-D3(BJ) against r²SCAN+rVV10": {"on_each_member's_sign": {"agree": 2, "disagree": 0}, "on_each_pair's_order": {"agree": 0, "disagree": 0, "too_close_to_tell": 1}, "mean_difference": 0.1, "mean_absolute_difference_as_percent_of_the_mean_size": 10.6, "mean_absolute_difference_in_changes_between_members_as_percent_of_their_mean_size": 142.9}, "rev-vdW-DF2 against r²SCAN+rVV10": {"on_each_member's_sign": {"agree": 2, "disagree": 0}, "on_each_pair's_order": {"agree": 1, "disagree": 0}, "mean_difference": 0.105, "mean_absolute_difference_as_percent_of_the_mean_size": 11.1, "mean_absolute_difference_in_changes_between_members_as_percent_of_their_mean_size": 42.9}, "RPBE against r²SCAN+rVV10": {"on_each_member's_sign": {"agree": 1, "disagree": 0, "too_close_to_tell": 1}, "on_each_pair's_order": {"agree": 0, "disagree": 1}, "mean_difference": 0.81, "mean_absolute_difference_as_percent_of_the_mean_size": 85.7, "mean_absolute_difference_in_changes_between_members_as_percent_of_their_mean_size": 514.3}, "ωB97M-V on a cluster against r²SCAN+rVV10": {"on_each_member's_sign": {"agree": 2, "disagree": 0}, "on_each_pair's_order": {"agree": 1, "disagree": 0}, "mean_difference": 0.06, "mean_absolute_difference_as_percent_of_the_mean_size": 6.3, "mean_absolute_difference_in_changes_between_members_as_percent_of_their_mean_size": 28.6}}}, {"quantity": "the reaction energy, in eV", "methods_and_checks": ["Plane-wave PAW DFT on slabs in VASP 6.6.1, with no zero-point terms. A learned potential proposed the structures, r²SCAN+rVV10 converged them, and any other method is a single point on those. This sort of step missed our check against measurements. Against 4 measured apparent activation energies, of silanes with silica's OH and of water with Al–CH₃, with zero-point terms added, r²SCAN+rVV10 was off by 0.27 eV on average (31% of their mean size), and too low in 2. On the same structures the error was 0.26 eV (30%) in HSE06-D3(BJ), 0.28 eV (33%) in rev-vdW-DF2, 0.48 eV (56%) in RPBE. Of 5 differences over 0.3 eV between those cases, r²SCAN+rVV10 had the right sign in 3, and was off by 0.45 eV (55%) on average. One reference was measured in supercritical CO₂, and one is our slope through two measured rates. No barrier of a metal precursor, or on a nitride, was checked. As a rough test of energies, one molecule's ligand exchanges in r²SCAN+rVV10 released this share of a whole cycle's measured heat, which includes the film's condensation: 72% for Al₂O₃. These checks, and any counts of repeated searches, are from calculations in our DFT code, another code. On our DFT code's structures for 81 cases, VASP's barriers and energies differed from that code's by a mean 0.016 eV in r²SCAN+rVV10 (1.4% of their mean size), by 0.009 eV or less in HSE06-D3(BJ) and RPBE (under 1%), and by 0.031 eV in rev-vdW-DF2 (3%). In the 38 quickest of 64 cases that were repeated whole, r²SCAN+rVV10's values differed by a median 0.013 eV (1%). But three of those searches ended with another path or site, and had values up to fourfold, or 1.5 eV, apart. RPBE has no dispersion term, so can put a state that dispersion binds, as it does a large adsorbed molecule, far too high. The methods' agreement is therefore also counted without it. A value “on a cluster” is a hybrid's on the slab, corrected to the named method on a cluster that is cut from it, and so isn't independent of that hybrid's."], "members": [{"member": "α-cristobalite SiO₂(101) with 4.9 single silanols per nm²", "note": "Its own record lists a doubt. It counts from a metastable form of the surface, which other members may not.", "r²SCAN+rVV10": -0.45, "HSE06-D3(BJ)": -0.42, "rev-vdW-DF2": -0.42, "RPBE": -0.44}, {"member": "β-Si₃N₄(0001) with 6.0 NH₂ and 6.0 NH per nm²", "r²SCAN+rVV10": -0.37, "HSE06-D3(BJ)": -0.34, "rev-vdW-DF2": -0.35, "RPBE": -0.41}], "agreement": {"margin": 0.03, "all methods but RPBE": {"on_each_member's_sign": {"agree": 2, "disagree": 0}, "on_each_pair's_order": {"agree": 1, "disagree": 0}}, "all methods": {"on_each_member's_sign": {"agree": 2, "disagree": 0}, "on_each_pair's_order": {"agree": 0, "disagree": 0, "too_close_to_tell": 1}}, "HSE06-D3(BJ) against r²SCAN+rVV10": {"on_each_member's_sign": {"agree": 2, "disagree": 0}, "on_each_pair's_order": {"agree": 1, "disagree": 0}, "mean_difference": 0.03, "mean_absolute_difference_as_percent_of_the_mean_size": 7.3, "mean_absolute_difference_in_changes_between_members_as_percent_of_their_mean_size": 0.0}, "rev-vdW-DF2 against r²SCAN+rVV10": {"on_each_member's_sign": {"agree": 2, "disagree": 0}, "on_each_pair's_order": {"agree": 1, "disagree": 0}, "mean_difference": 0.025, "mean_absolute_difference_as_percent_of_the_mean_size": 6.1, "mean_absolute_difference_in_changes_between_members_as_percent_of_their_mean_size": 12.5}, "RPBE against r²SCAN+rVV10": {"on_each_member's_sign": {"agree": 2, "disagree": 0}, "on_each_pair's_order": {"agree": 0, "disagree": 0, "too_close_to_tell": 1}, "mean_difference": -0.015, "mean_absolute_difference_as_percent_of_the_mean_size": 6.1, "mean_absolute_difference_in_changes_between_members_as_percent_of_their_mean_size": 62.5}}}]}